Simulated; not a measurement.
{"formula": "Ga2Al4O8(O2)", "space_group": "Pnnm", "property": "electric field gradients and quadrupole couplings", "method": {"name": "r²SCAN", "program": "dft", "known_error": "In our tests on 74 crystals, 83 quadrupole couplings of various elements lay typically 10% from the measured ones, and within 25% four times in five, though small ones can be far off."}, "notes": ["The gradients are for atoms at rest. Vzz is the tensor's principal value of largest size. A coupling is the size of eQVzz/h, for the isotope's tabulated quadrupole moment Q (Stone, IAEA, INDC(NDS)-0833, 2021). A site's number counts its element's sites in the structure's order.", "The remaining notes are on the crystal's structure and ground state.", "The gap in r²SCAN is typically 20 to 30% too narrow, by our tests."], "caution": "Some of these results are doubtful; see the notes after them.", "values": {"sites": {"Ga": {"Vzz_1e21_V_per_m2": 10.3, "asymmetry": 0.14, "isotope": "69Ga", "quadrupole_coupling_size_MHz": 42.4, "highest_NQR_line_MHz": 21.3}, "Al1": {"Vzz_1e21_V_per_m2": -0.71, "asymmetry": 0.11, "Vzz_axis": "along c", "isotope": "27Al", "quadrupole_coupling_size_MHz": 2.51, "highest_NQR_line_MHz": 0.752}, "Al2": {"Vzz_1e21_V_per_m2": 3.2, "asymmetry": 0.02, "Vzz_axis": "at 79° to its shortest bond (to O)", "isotope": "27Al", "quadrupole_coupling_size_MHz": 11.3, "highest_NQR_line_MHz": 3.4}, "O1": {"Vzz_1e21_V_per_m2": 29.7, "asymmetry": 0.45, "isotope": "17O", "quadrupole_coupling_size_MHz": 18.4, "highest_NQR_line_MHz": 5.32}, "O2": {"Vzz_1e21_V_per_m2": -4.13, "asymmetry": 0.3, "isotope": "17O", "quadrupole_coupling_size_MHz": 2.55, "highest_NQR_line_MHz": 0.753}, "O3": {"Vzz_1e21_V_per_m2": 6.74, "asymmetry": 0.97, "isotope": "17O", "quadrupole_coupling_size_MHz": 4.17, "highest_NQR_line_MHz": 1.11}, "O4": {"Vzz_1e21_V_per_m2": -6.05, "asymmetry": 0.73, "isotope": "17O", "quadrupole_coupling_size_MHz": 3.75, "highest_NQR_line_MHz": 1.04}}}, "structure": {"cell": {"a": 7.838, "b": 8.345, "c": 5.875}, "sites": [["Ga", "4g", 0.1984, 0.2794, 0], ["Al", "4e", 0, 0, 0.2493], ["Al", "4g", 0.2073, 0.7004, 0], ["O", "4g", 0.006, 0.5869, 0], ["O", "4g", 0.1019, 0.8844, 0], ["O", "4g", 0.3821, 0.4057, 0], ["O", "8h", 0.1757, 0.1609, 0.2556]], "relaxed_in": "r²SCAN", "starting_structure": "a calculated one from the Alexandria database"}, "ground_state": {"method": "r²SCAN", "program": "dft", "energy_above_hull_meV_per_atom": 111, "magnetic_order": "none"}, "notes_on_the_results": {"notes": ["By Löwdin's projections, Al1's p orbital along the axis of Vzz holds 0.41 electrons, and the two across it 0.40 each on average; Al2's p orbital along the axis of Vzz holds 0.36 electrons, and the two across it 0.38 each on average. These counts move charge from anions to cations, so they compare only between sites with like neighbours, and to about 0.03 electron. In our tests an imbalance of under 0.2 electron followed the gradient poorly.", "Where the asymmetry is near 1, Vzz's sign and axis say little."]}, "run_times": {"this_property": ["r²SCAN single point with electric field gradients (32 atoms, 120 k-points): 8 s on 16 vCPUs (AMD EPYC).", "r²SCAN single point (32 atoms, 120 k-points): 13 s on 16 vCPUs (AMD EPYC).", "Together these used 5.6 vCPU-minutes."]}}